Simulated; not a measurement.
{"formula": "Si", "space_group": "Fd-3m", "property": "point defect", "of": {"defect": "C on Si's site"}, "method": {"name": "r²SCAN supercell at one k-point, searched from several starting structures in PBEsol, corrected for its size, and set against HSE06's band edges, with the energies of the states that are stable or nearly so from a larger supercell of 128 atoms", "program": "VASP 6.6.1, with our DFT code for the band edges and the permittivity, and pydefect 0.10.1 for the correction", "known_error": "This sort of defect wasn't checked systematically, but donors' levels deeper than 0.1 eV were 0.4 eV from measured ones on average, and anion vacancies' 0.6 eV; formation energies were 0.5 eV off for Schottky and Frenkel pairs, nearly all in halides, and a like calculation of neutral oxygen vacancies was 0.8 eV off; those tests had no larger supercell."}, "caution": "Some of these results are doubtful; see the notes after them.", "values": {"host_band_gap_eV": 1.15, "stable_charges": [0], "transition_levels": [], "formation_energy_with_fermi_level_at_valence_band_top_eV": {"0": 2.21, "-1": 3.94}, "formation_energy_with_fermi_level_in_mid_gap_eV": 2.21, "growth_for_these_energies": {"favours_the_defect": "most", "chemical_potentials_from_elements_at_0_K_eV": {"C": -0.6, "Si": 0.0}, "in_equilibrium_with": ["solid SiC from the Materials Project"]}}, "structure": {"origin_choice": 2, "cell": {"a": 5.444}, "sites": [["Si", "8a", 0.125, 0.125, 0.125]], "relaxed_in": "r²SCAN", "starting_structure": "a measured one from the Crystallography Open Database"}, "ground_state": {"method": "r²SCAN", "program": "our DFT code", "energy_above_hull_meV_per_atom": 0, "magnetic_order": "none"}, "notes_on_the_results": {"notes": ["Charges from +2 to −2 were calculated, in a supercell of 54 atoms whose images lie 11.5 Å apart. There, at one mean-value k-point, away from Γ, VASP relaxed 17 defect structures with PBEsol, and then, with r²SCAN, the best at each charge that the defect held. A relaxation stops, often at its first step in the second functional, once it is predicted to gain under 4 meV more in the first or 8 meV in the second, and that gain is counted. One that runs out of steps may have up to 50 meV left. The size correction (after Kumagai and Oba) uses a static permittivity of 11.7.", "Aligned by the mean electrostatic potential, HSE06's valence-band top lies 0.27 eV below r²SCAN's, and its conduction-band bottom 0.09 eV above r²SCAN's, whose gap is 0.79 eV with the supercell's settings. Unless it is said below, a deep level stays put while those edges move, so its depth changes by that edge's shift.", "With r²SCAN, VASP also relaxed the states that are stable or nearly so in a larger supercell, of 128 atoms whose images lie 15.4 Å apart, and corrected them likewise. That changed their energies by −0.22 eV at 0. The results include those changes, while the structures and any other state's energy are the first cell's. Counting from the valence-band top, the first cell alone gave no level in the gap. A still larger cell might move the formation energy by up to as much again, either way.", "The defect is neutral at every Fermi level, with no level in the gap.", "At a charge of 0, it has 4 Si at 2.04 Å, where Si had 4 Si at 2.36 Å.", "With the Fermi level at the valence-band top, the formation energy is 5.77 eV at a charge of +2, 5.43 eV at +1 and 5.84 eV at −2. By these runs those charges are never stable, and in a larger cell the defect may not keep them.", "At a charge of −1, where it isn't stable, the last carriers may be the band's own, which only so small a cell holds near the defect. Only the nearest neighbours are listed, so longer bonds may be left out.", "The remaining notes are on the crystal's structure and ground state.", "At its size, the gap in r²SCAN is typically 20 to 40% too narrow, by our tests, and can be under half the real one."]}, "run_times": {"this_property": ["Our DFT code, r²SCAN single point (2 atoms, 6×6×6 k-mesh): 5 s on 4 vCPUs (Intel Xeon).", "Our DFT code, HSE06 single point with band energies (2 atoms, 7×7×7 k-mesh, bands at 3 k-points): 4 s on 16 vCPUs (Intel Xeon).", "Our DFT code, r²SCAN single point with band energies (2 atoms, 432 k-points, bands at 4 k-points): 5 s on 4 vCPUs (Intel Xeon).", "Our DFT code, r²SCAN DFPT Γ-point phonons, permittivity and Born charges with their ground state (2 atoms, 7×7×7 k-mesh, 12×12×12 k-mesh for the density and further k-points of its own for the field's response): 14 s on 4 vCPUs (Intel Xeon).", "pydefect, finite-size charge corrections, 19 runs: 2 to 3 s each on 4 vCPUs (AMD EPYC), summing to 46 s.", "Its runs, timed or not, include those on the perfect crystal, and any on an element, but not those behind its hull of competing phases."]}}